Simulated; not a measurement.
{"material": "amorphous Hf₆₀Ti₂₇La₁₃ oxide", "family": "amorphous high-κ oxides", "design": {"base": "Hf", "second": "Ti", "second_percent": 27, "third": "La", "third_percent": 13, "fourth": null, "fourth_percent": 0, "nitrogen": 0}, "nominal_atomic_percent": {"Hf": 20.44, "La": 4.43, "O": 65.93, "Ti": 9.2}, "method": "One cell of this glass, which learned potentials quenched from the melt and DFT then relaxed. One cell's values scatter about the glass's. Springs kept the hot anions from pairing. So fast a quench leaves more disorder than a real glass has, and the composition may really crystallise or unmix. VASP then calculated the cells in r²SCAN+rVV10 at one k-point, without spin. A cell counts as relaxed if no force is over 0.15 eV/Å. A learned potential proposes how the ions follow a strain or a field, and directions in which it slides are pinned. That can leave one cell's modulus a fifth too high. The moduli are Voigt's averages, an upper bound. Neighbours are counted within 1.32 times the cation's usual distance to its three nearest anions, and their means are over the cations. The mean bond length averages each kind of bond's median. The formation energy is from the elements' crystals and molecules, whose runs had their own cutoff and k-meshes, with no correction. The electrons' responses are plain r²SCAN's. The spectrum is of independent electrons on a finer mesh, with the empty bands raised by HSE06's shift. Tauc's line is fitted where α is 30,000 to 200,000 per cm, and no gap is given where it ends well below the cells' lowest transitions. The index is at 633 nm, from ε∞ in a finite field, with that spectrum's dispersion.", "check_against_measurements": {"summary": "Against measurements on dense films and bulk glasses of oxides and oxynitrides, this method's mean error, and its root-mean-square error in a change, were: density 1% low and 5% (45 cases); Young's modulus 18% low and 21% (29 cases); index 1% high and 3% (34 cases); dielectric constant κ 3% low and 37% (76 cases); Tauc gap 13% low and 23% (31 cases, and 1 with no value). Over amorphous materials of all sorts, they were 1% high and 2% for 50 bond lengths, and 1% high and 13% for 53 coordination numbers. No formation energy or thermal conductivity was compared.", "properties": {"density": {"bar": "met", "least_change_taken_as_resolved": "12%"}, "Young's modulus": {"bar": "missed, with an error in a change of 21% (23% among films), against a bar of 11% and 64% for predicting no change", "least_change_taken_as_resolved": "26%"}, "refractive index": {"bar": "missed, with an error in a change of 4.1% among films, against a bar of 3.5% and 19% for predicting no change", "least_change_taken_as_resolved": "7%"}, "dielectric constant κ": {"bar": "missed, with an error in a change of 37% (45% among films), against a bar of 15% and 90% for predicting no change", "least_change_taken_as_resolved": "57%"}, "Tauc gap": {"bar": "missed, with an error in a change of 23%, against a bar of 9% and 39% for predicting no change", "least_change_taken_as_resolved": "26%"}, "mean bond length": {"bar": "missed, with an error in a change of 2.7% among films, against a bar of 2% and 22% for predicting no change", "least_change_taken_as_resolved": "4%"}, "mean coordination number": {"bar": "missed, with an error in a change of 13% (15% among films), against a bar of 10% and 69% for predicting no change", "least_change_taken_as_resolved": "17%"}}}, "atoms_in_the_cell": {"Hf": 20, "La": 4, "O": 64, "Ti": 9}, "density_g_per_cm3": 7.445, "youngs_modulus_gpa": 119.261, "mean_coordination": 6.061, "mean_bond_length_angstrom": 2.119, "formation_energy_ev_per_atom": -3.622, "static_dielectric_constant": 20.867, "refractive_index": 2.134, "tauc_gap_ev": 4.417, "bulk_modulus_gpa": 115.072, "shear_modulus_gpa": 44.927, "electronic_dielectric_constant": 4.388, "hse06_gap_between_levels_at_gamma_ev": 4.121, "failures": [], "structure_from_the_learned_potential": {"cubic_cell_side_angstrom": 10.769, "positions_angstrom": {"Hf": [[1.942, 0.476, 1.767], [6.734, 5.361, 2.963], [7.716, 4.653, 8.334], [9.983, 3.074, 2.974], [9.352, 4.899, 5.562], [9.334, 7.152, 3.342], [4.976, 9.215, 2.313], [9.5, 10.207, 10.312], [8.558, 1.768, 5.794], [10.686, 10.526, 6.718], [1.407, 8.416, 9.328], [8.557, 7.821, 8.114], [0.814, 6.733, 6.681], [1.744, 3.143, 6.641], [4.008, 5.76, 8.462], [6.818, 7.348, 0.3], [5.234, 3.373, 0.304], [8.427, 2.466, 10.655], [6.158, 1.664, 2.955], [6.338, 1.2, 8.614]], "La": [[10.076, 5.849, 0.093], [7.026, 8.981, 5.153], [5.171, 3.662, 5.832], [2.949, 0.717, 9.112]], "O": [[9.18, 9.088, 6.759], [0.39, 4.749, 6.663], [10.072, 3.051, 5.057], [3.078, 7.953, 2.283], [6.603, 3.515, 3.747], [1.391, 2.488, 8.507], [4.859, 8.188, 4.182], [10.576, 7.246, 8.457], [2.167, 7.116, 0.051], [5.039, 5.52, 4.234], [4.674, 2.113, 9.548], [9.661, 0.214, 5.018], [9.35, 3.855, 9.381], [2.807, 3.669, 4.863], [2.548, 6.972, 5.294], [3.138, 9.209, 8.289], [0.774, 9.695, 2.592], [1.218, 8.805, 6.549], [6.273, 10.399, 3.371], [4.853, 1.657, 4.528], [8.233, 8.663, 9.922], [2.433, 1.537, 3.476], [6.688, 2.033, 1.025], [3.632, 1.917, 6.786], [2.002, 1.88, 0.315], [7.928, 0.634, 9.615], [5.765, 5.002, 7.839], [6.898, 3.091, 9.396], [9.597, 1.309, 7.346], [8.937, 4.931, 3.566], [10.174, 1.456, 10.504], [1.032, 3.782, 2.677], [6.458, 4.82, 0.994], [8.543, 6.072, 7.057], [9.259, 3.679, 1.237], [7.845, 6.243, 9.567], [0.275, 10.095, 8.786], [0.238, 6.92, 2.19], [5.071, 7.317, 9.752], [4.366, 2.921, 2.043], [3.647, 10.029, 5.62], [8.294, 1.56, 3.46], [5.198, 10.41, 8.963], [1.423, 1.095, 6.058], [3.885, 0.007, 1.941], [2.048, 9.812, 0.162], [8.905, 10.462, 1.391], [2.254, 6.838, 8.122], [8.182, 6.735, 1.661], [10.697, 8.44, 0.092], [7.464, 6.854, 4.27], [10.315, 6.696, 5.085], [6.712, 8.579, 7.575], [3.172, 4.415, 7.331], [6.196, 9.129, 0.798], [3.997, 4.999, 10.417], [5.306, 6.919, 1.797], [4.507, 7.467, 7.107], [6.769, 1.22, 6.666], [1.03, 4.497, 10.548], [8.925, 9.023, 3.624], [3.131, 5.385, 2.415], [7.894, 3.701, 6.439], [0.009, 1.289, 2.485]], "Ti": [[3.261, 1.001, 5.198], [5.13, 8.643, 8.487], [3.767, 6.776, 3.875], [3.599, 6.34, 0.985], [9.532, 10.758, 3.044], [0.686, 2.849, 10.134], [1.261, 8.297, 1.534], [2.725, 3.406, 3.082], [3.09, 8.526, 6.432]]}}, "structure_relaxed_by_dft": {"cubic_cell_side_angstrom": 10.756, "positions_angstrom": {"Hf": [[1.933, 0.49, 1.76], [6.73, 5.356, 2.958], [7.691, 4.642, 8.312], [9.967, 3.069, 2.967], [9.324, 4.9, 5.552], [9.352, 7.117, 3.319], [4.968, 9.223, 2.33], [9.501, 10.193, 10.31], [8.534, 1.778, 5.763], [10.655, 10.518, 6.716], [1.397, 8.406, 9.304], [8.534, 7.8, 8.12], [0.813, 6.711, 6.671], [1.7, 3.137, 6.627], [3.984, 5.742, 8.466], [6.808, 7.328, 0.296], [5.234, 3.367, 0.299], [8.426, 2.461, 10.629], [6.151, 1.676, 2.951], [6.337, 1.193, 8.6]], "La": [[10.052, 5.849, 0.063], [7.075, 8.982, 5.144], [5.156, 3.656, 5.837], [2.937, 0.722, 9.092]], "O": [[9.155, 9.082, 6.77], [0.361, 4.738, 6.669], [10.059, 3.053, 5.048], [3.092, 7.958, 2.293], [6.615, 3.509, 3.755], [1.373, 2.474, 8.499], [4.877, 8.161, 4.178], [10.557, 7.245, 8.451], [2.197, 7.15, 0.045], [5.033, 5.503, 4.234], [4.678, 2.084, 9.562], [9.599, 0.18, 5.016], [9.327, 3.853, 9.358], [2.767, 3.669, 4.869], [2.536, 6.971, 5.3], [3.118, 9.195, 8.289], [0.787, 9.684, 2.603], [1.199, 8.8, 6.566], [6.279, 10.401, 3.379], [4.83, 1.674, 4.518], [8.222, 8.644, 9.928], [2.431, 1.541, 3.476], [6.701, 2.041, 1.028], [3.602, 1.917, 6.782], [2.015, 1.91, 0.319], [7.936, 0.626, 9.591], [5.74, 4.992, 7.84], [6.88, 3.077, 9.378], [9.583, 1.334, 7.322], [8.945, 4.919, 3.537], [10.176, 1.442, 10.504], [1.036, 3.776, 2.673], [6.484, 4.803, 0.984], [8.544, 6.061, 7.059], [9.288, 3.672, 1.209], [7.826, 6.229, 9.554], [0.269, 10.098, 8.775], [0.262, 6.9, 2.168], [5.08, 7.292, 9.732], [4.382, 2.925, 2.05], [3.637, 10.016, 5.603], [8.307, 1.578, 3.447], [5.195, 10.388, 8.889], [1.401, 1.093, 6.036], [3.888, 0.03, 1.947], [2.018, 9.835, 0.172], [8.89, 10.478, 1.395], [2.247, 6.836, 8.119], [8.178, 6.721, 1.657], [10.687, 8.428, 0.095], [7.488, 6.823, 4.275], [10.304, 6.681, 5.079], [6.693, 8.511, 7.544], [3.134, 4.407, 7.328], [6.15, 9.107, 0.79], [4.007, 4.991, 10.426], [5.312, 6.874, 1.809], [4.47, 7.444, 7.104], [6.758, 1.225, 6.652], [1.046, 4.518, 10.496], [8.941, 8.989, 3.589], [3.118, 5.393, 2.431], [7.863, 3.701, 6.426], [0.027, 1.284, 2.493]], "Ti": [[3.247, 1.002, 5.194], [5.121, 8.616, 8.466], [3.766, 6.763, 3.878], [3.601, 6.334, 0.996], [9.545, 10.731, 3.043], [0.691, 2.856, 10.127], [1.27, 8.293, 1.528], [2.726, 3.407, 3.088], [3.066, 8.522, 6.427]]}}, "run_times": ["melt and quench on the learned potential PET-MAD-S 1.6 (with VASP's single points, to correct its pressure), 6 runs (97 to 102 atoms): 7,197 to 10,166 s each on 4 vCPUs (AMD EPYC).", "r²SCAN+rVV10 relaxation in VASP, 6 runs (97 to 102 atoms): 293 to 1,806 s each on 16 vCPUs (AMD EPYC, Intel Xeon).", "r²SCAN response to a field in VASP, 4 runs (97 to 102 atoms): 2,634 to 3,010 s each on 16 vCPUs (AMD EPYC).", "r²SCAN response to a field in VASP (again, by damped steps, as the Born charges had missed their sum rule) (97 atoms): 4,346 s on 16 vCPUs (AMD EPYC).", "r²SCAN+rVV10 force constants in VASP, 4 runs (97 to 102 atoms): 1,022 to 2,022 s each on 16 vCPUs (AMD EPYC, Intel Xeon).", "r²SCAN+rVV10 elastic constants in VASP, 6 runs (97 to 102 atoms): 1,133 to 2,072 s each on 16 vCPUs (AMD EPYC, Intel Xeon).", "HSE06 levels in VASP, 4 runs (97 to 102 atoms): 352 to 574 s each on 16 vCPUs (AMD EPYC).", "r²SCAN optical spectrum in VASP, 4 runs (97 to 102 atoms): 882 to 1,296 s each on 16 vCPUs (AMD EPYC, Intel Xeon)."]}